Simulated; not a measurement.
{"formula": "CeRhIn5", "space_group": "P4/mmm", "property": "the elastic constants, and the bulk, shear and Young's moduli", "method": {"name": "small strains, starting from the crystal as relaxed in rVV10", "program": "VASP 6.6.1", "run_in": "rVV10", "as_run": ["VASP strained the relaxed crystal, in rVV10."], "in_general": "The cell is strained slightly along each independent direction, its atoms are relaxed, and the elastic constants are read from the stresses, in the ground state's own method and magnetic order. The moduli are Hill's means for a dense polycrystal at 0 K. They say how a perfect crystal gives at first, and nothing of when it yields or breaks. Our DFT code, VASP or ABINIT gives the forces and stresses, and our own scripts fit the constants to them. Outside our DFT code they also relax the atoms, and they correct VASP's stress for its cutoff."}, "notes": ["VASP strained the relaxed crystal, in rVV10."], "values": {"bulk_modulus_in_GPa": null, "shear_modulus_in_GPa": null, "Young's_modulus_in_GPa": null}, "structure": {"cell": {"a": 4.754, "c": 7.624}, "sites": [["Ce", "1a", 0, 0, 0], ["Rh", "1b", 0, 0, 0.5], ["In", "1c", 0.5, 0.5, 0], ["In", "4i", 0, 0.5, 0.3029]], "relaxed_in": "rVV10", "starting_structure": "a calculated one from the Materials Project"}, "notes_on_the_results": {"notes": ["Stiffness: no result. A strained cell's calculation didn't finish."]}, "run_times": {"this_calculation": ["The learned potential PET-OMat, finite-difference Hessian to precondition DFT's relaxation, 2 runs (7 atoms): 9 to 10 s each on 4 vCPUs (AMD EPYC).", "VASP, rVV10 relaxation in a fixed cell for the elastic constants (7 atoms, 1,764 k-points, spin-polarised, 3 steps): 4.0 h on 16 vCPUs (AMD EPYC).", "VASP, rVV10 relaxation in a fixed cell for the elastic constants, unfinished (7 atoms, 1,764 k-points, spin-polarised): 6.0 h on 16 vCPUs (AMD EPYC).", "Together these used 161 vCPU-hours."]}}